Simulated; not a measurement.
{"formula": "Rb2FeSe3", "space_group": "Cmcm", "property": "relaxed structure and formation energy", "method": {"name": "r²SCAN+rVV10", "program": "dft"}, "notes": ["A learned potential took the relaxation's first steps, and DFT finished it. No distortion of lower symmetry was looked for, except any that an order of spins or orbitals brings, so the crystal may be unstable against one.", "The hull is built from a list of measured and predicted phases of these elements, in the same method. Most of those were relaxed by a learned potential and then loosely by DFT, which in a few left the potential's cell as it was.", "In our tests the cohesive energies of 22 transition metals missed by 0.4 eV per atom on average, and a compound carries its elements' errors in proportion.", "The states at the Fermi level are averaged over about 0.1 eV.", "A label such as Se1 counts that element's sites, in the structure's order.", "The formation energy is relative to bcc Rb, ferromagnetic bcc Fe and trigonal Se.", "Our list of phases has no other structure of this formula, so none was compared.", "Without a U, r²SCAN+rVV10 can turn an insulating sulfide or selenide with moments into a metal, as r²SCAN did GaV₄S₈ in our tests, though most such metals had no gap in HSE06 either.", "r²SCAN+rVV10 can give a metal moments that are too large, or that the real one lacks, and can choose the wrong order."], "values": {"formation_energy_eV_per_atom": -0.924, "energy_above_hull_meV_per_atom": 72, "cohesive_energy_eV_per_atom": 3.37, "band_gap_eV": 0.0, "states_at_fermi_level_per_eV_per_atom": 0.12, "unenhanced_sommerfeld_coefficient_mJ_per_K2_per_mol_of_atoms": 0.27, "density_g_per_cm3": 4.29, "volume_Å3_per_atom": 29.92, "magnetic_order": "antiferromagnetic", "kind_of_order_is_decided_in_this_method": true, "net_moment_μB_per_formula_unit": 0.0, "dimensions_of_bonding": 3, "is_polar": false, "nearest_neighbours_Å": {"Fe–Se": 2.33, "Rb–Se": 3.47}, "neighbours": {"Rb": "7 Se at 3.47 to 3.56 Å", "Fe": "5 Se (1 at 2.33 and 4 at 2.48 Å) [FeSe₅ square pyramid]", "Se1": "1 Fe at 2.33 Å and 6 Rb (2 at 3.54 and 4 at 3.56 Å)", "Se2": "2 Fe at 2.48 Å (91° apart) and 4 Rb (2 at 3.47 and 2 at 3.49 Å)"}, "shortest_distances_of_other_pairs_Å": {"Fe–Fe": 3.53, "Rb–Rb": 3.7}, "lowest_mixture_of_other_formulas": [{"formula": "RbFeSe2", "space_group": "C2/c", "share_of_atoms": 0.5, "formation_energy_eV_per_atom": -0.933, "structure_is_from": "the Materials Project"}, {"formula": "Rb3FeSe3", "space_group": "Cmce", "share_of_atoms": 0.292, "formation_energy_eV_per_atom": -1.125, "structure_is_by_analogy": true}, {"formula": "Rb2Se3", "space_group": "Cmc2_1", "share_of_atoms": 0.208, "formation_energy_eV_per_atom": -0.967, "structure_is_from": "the Materials Project"}], "energy_above_that_mixture_meV_per_atom": 72}, "structure": {"cell": {"a": 12.608, "b": 9.379, "c": 6.073}, "sites": [["Rb", "8g", 0.1467, 0.1654, 0.25], ["Fe", "4c", 0, 0.5957, 0.25], ["Se", "4c", 0, 0.8437, 0.25], ["Se", "8e", 0.3619, 0, 0]], "relaxed_in": "r²SCAN+rVV10", "before_relaxation": {"source": "a calculated one from the Alexandria database", "space_group": "Cmcm", "cell": {"a": 13.315, "b": 9.563, "c": 5.946}, "sites": [["Rb", "8g", 0.1451, 0.1636, 0.25], ["Fe", "4c", 0, 0.5887, 0.25], ["Se", "4c", 0, 0.8356, 0.25], ["Se", "8e", 0.3631, 0, 0]]}}, "notes_on_the_results": {"notes": ["Through its 5 Se, Fe shares edges with 2 Fe. That count leaves out Rb.", "Its electrons could fill whole bands, but these overlap the next by at least 1.37 eV."], "on_the_method": {"known_error": "On compounds with a large volume per atom in our tests, it missed measured formation enthalpies by 0.06 eV per atom and volumes by 1.7% on average. Its competing phases and elements may have used any of our builds. Put on one zero, their energies agreed within 0.13 meV per atom in nine of ten, but about one magnetic run in fifty ended in another state."}}, "run_times": {"relaxation_and_ground_state": ["The learned potential PET-OMat, first guess at the structure, which DFT may not use (12 atoms): 7 s on 4 vCPUs (Intel Xeon).", "r²SCAN+rVV10 single point, 2 runs (12 atoms): 23 s (120 k-points, light settings) and 31 s (24 k-points, spin-polarised) on 4 vCPUs (Intel Xeon).", "r²SCAN+rVV10 single point, 12 runs (spin-polarised): from 15 s (12 atoms, 120 k-points, light settings) to 73 s (24 atoms, 160 k-points) on 16 vCPUs, summing to 6.4 min.", "r²SCAN+rVV10 relaxation, 3 runs (spin-polarised): from 53 s (12 atoms, 120 k-points, 7 steps) to 64 s (12 atoms, 120 k-points, 5 steps) on 16 vCPUs (Intel Xeon), summing to 2.9 min.", "r²SCAN+rVV10 single point with band energies (12 atoms, 320 k-points, bands at 134 k-points, spin-polarised): 85 s on 16 vCPUs (Intel Xeon).", "Together these used 2.9 vCPU-hours."]}}